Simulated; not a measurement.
{"formula": "SrTa2Nb2O6", "space_group": "P4/mmm", "property": "Bader charges", "method": {"name": "r²SCAN, with Bader's analysis of the density", "program": "our DFT code", "known_error": "In our tests on over 100 crystals, our DFT code's and VASP's mean charges of an element differed by 0.01 e in the median, and by about 0.3 e at most, in perchlorates, where our DFT code's match a calculation with all the electrons."}, "notes": ["A Bader charge is not an oxidation state: in a salt it's usually smaller, and in an alloy it also counts how the atoms share the space.", "Our own script averages the atoms' charges, and gives any maximum of the density on a bond between two like atoms of a non-metal or metalloid to those atoms.", "Electrons between the atoms, as in an electride, count as an atom's unless the density has a maximum there.", "The values leave out spin–orbit coupling."], "values": {"mean_charges_e": {"Sr": 1.67, "Ta": 2.02, "Nb": 1.18, "O": -1.35}, "mean_basin_volumes_Å3": {"Sr": 16.8, "Ta": 11.7, "Nb": 13.2, "O": 12.2}}, "structure": {"cell": {"a": 4.161, "c": 8.077}, "sites": [["Sr", "1a", 0, 0, 0], ["Ta", "2h", 0.5, 0.5, 0.2514], ["Nb", "2e", 0, 0.5, 0.5], ["O", "1b", 0, 0, 0.5], ["O", "1c", 0.5, 0.5, 0], ["O", "4i", 0, 0.5, 0.2332]], "relaxed_in": "r²SCAN", "starting_structure": "a calculated one, made by putting other elements into a structure from the Materials Project or the Crystallography Open Database and relaxing it with the learned potential PET-OMat"}, "ground_state": {"method": "r²SCAN", "program": "our DFT code", "energy_above_hull_meV_per_atom": 37, "magnetic_order": "none"}, "run_times": {"this_property": ["Our DFT code, r²SCAN single point with Bader charges (11 atoms, 600 k-points): 26 s on 4 vCPUs (AMD EPYC)."]}}